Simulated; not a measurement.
{"step": "Zr(CH3)* → Zr(CH2)* + H*", "face": "D0₂₃-ZrAl₃(110)", "about": "Part of a network of reactions for the thermal atomic layer deposition of ZrAl3 on itself. The slab was cut from the crystal at rev-vdW-DF2's lattice (a = 4.007, c = 17.296 Å), and is 8.6 Å thick, with its lowest 57% of atoms held and Al outermost. In rev-vdW-DF2 it had the lowest surface energy of 26 endings of 5 low-index faces that aren't polar, each in its smallest cell, at chemical potentials midway between those of the film's equilibria with its two neighbouring solids. In rev-vdW-DF2's tests of this slab with Cl, CO and an adatom, a finer k-mesh than the energies' moved an energy of adsorption by up to 0.03 eV (1.9%), a wider cell (where the site was the same) by 0.01 eV (0.7%), and more held layers by 0.05 eV (3.6%), where the percentages are of those energies' mean size. The film is taken to be this form of the crystal, though it may grow in another, or be amorphous.", "method": "Plane-wave PAW DFT in our DFT code. rev-vdW-DF2 made the structures and vibrations, from starts that learned potentials proposed, and r²SCAN+rVV10, optB88-vdW and RPBE are single points on those structures. optB88-vdW is close kin to rev-vdW-DF2, so their agreement shows little, and RPBE has no dispersion, so it binds large fragments too weakly. A star marks what is adsorbed. Each fragment is alone in its cell on a clean face, where a film that grows is crowded and rough. Energies are electronic, with no zero-point energy unless they say so. The slab is Al66Zr18, with its lowest 48 atoms held, in a cell of 1.47 nm² by 25 Å, with a dipole correction. Its k-mesh is 2×2 shifted for structures and 3×3 shifted for energies, which are extrapolated from a Gaussian smearing of 0.2 eV. Each energy had a search for lower electronic states. rev-vdW-DF2's also tested for a magnet, and the other methods have spin only where it found one. Wavenumbers are with the slab held still, so by the reduced mass the stretch of a bond to one of its atoms is too low, by up to about half where that atom is much the lighter. Reactants and products are each at their lowest found, and apart, from runs that aren't among those timed here. Atoms count as bonded within 1.22 times the sum of their covalent radii plus 0.1 Å, and hollows of different stacking aren't told apart.", "search": "The learned potential PET-MAD began 18 scans and 40 guesses with the bonds half made, and refined the lowest, which it also tried at 24 other places. Another learned potential climbed from 32 copies of the lowest tops. DFT tried 3 of the lowest paths, and a lower one may exist. Moves between sites and conformers are taken to be faster than the step. One calculator jumped between all these structures, which is the likely cause of any warning on its trajectory's energy.", "known_errors": ["Against 15 barriers of small molecules on Ru, Rh, Ir and NiAl, derived from measurements (three are those of functionals that match molecular beams, one of them RPBE), the mean absolute error was 0.41 eV (46% of the mean size) in rev-vdW-DF2, 0.50 (55%) in r²SCAN+rVV10, 0.35 (39%) in optB88-vdW and 0.16 (18%) in RPBE. On average rev-vdW-DF2 put the 7 from the gas 0.56 eV (77%) too low, the 5 splittings on the surface 0.29 eV (31%) too low and the 3 recombinations 0.28 eV (22%) too high. In rev-vdW-DF2, 29 differences between them of over 0.2 eV (0.87 on average) were 58% off, and 86% had the right sign. So rev-vdW-DF2 missed our pass mark (0.2 eV and 25%, with differences under 50% off and 85% right in sign). RPBE met it. Trends between faces are barely tested. No measured case had a halogen, a precursor or a large ligand, or was on Mo or a silicide.", "In all 26 whole reactions that were checked against tabulated enthalpies (of metal halides, carbonyls and RuO₄), all four methods put the way from the gaseous precursor to the film too far uphill, by a mean 1.6 to 1.9 eV a molecule (47% to 57% of the mean size). Their spread doesn't show this error, and how it's shared among the steps is unknown.", "A random 162 steps were searched again on PET-MAD alone, about three times as hard and from another seed. In rev-vdW-DF2 its top was over 0.1 eV lower (about 14% of a typical barrier) in 24, and that much higher in 11. Only 10 of the lower ones were converged saddles that lead to the products, and those were at most 0.5 eV lower.", "As a test of the program alone, VASP made r²SCAN+rVV10 single points on the same structures for 1099 steps of smaller fragments without spin. Its barriers differed from our DFT code's by a mean 0.004 eV (0.6% of their mean size), and by at most 0.03."], "outcome": "The top is a saddle that was converged on DFT's forces, with a negative curvature along its mode. DFT relaxations from its two sides gave the structures before and after it. Those could stop at 0.05 eV/Å, so either may be a shelf and no true minimum.", "top_above_the_reactants_eV": {"rev-vdW-DF2": 0.83, "r²SCAN+rVV10": 0.89, "optB88-vdW": 0.92, "RPBE": 1.12, "range": "0.29 eV, 31% of their mean size (0.09 eV without RPBE)"}, "reaction_energy_eV": {"rev-vdW-DF2": 0.13, "r²SCAN+rVV10": 0.15, "optB88-vdW": 0.19, "RPBE": 0.48, "range": "0.35 eV, 147% of their mean size (0.06 eV without RPBE)", "signs": "agree"}, "rates": {"about": "By transition-state theory, at kT/h over the highest in free energy of the top and the two sides, with no tunnelling, diffusion or count of equivalent paths. Where two fragments meet, a constant is per site, and is to be multiplied by both coverages. The adsorbate's atoms vibrate harmonically on a rigid slab, with imaginary modes and those under 50 cm⁻¹ raised to that, which understates the entropy of what is loosely bound.", "°C": [200, 300, 400], "forward": {"rev-vdW-DF2_zero_point_change_to_the_top_eV": -0.11, "rev-vdW-DF2_prefactor_over_the_top_at_300_°C_per_s": "8.1e+10", "log10_rate_constant_per_s": {"rev-vdW-DF2": [3.3, 4.6, 5.5], "r²SCAN+rVV10": [2.6, 4.1, 5.1], "optB88-vdW": [2.3, 3.8, 4.8], "RPBE": [0.2, 2.1, 3.4], "range": [3.1, 2.5, 2.1], "range_without_RPBE": [1.0, 0.8, 0.7]}}, "backward": {"rev-vdW-DF2_zero_point_change_to_the_top_eV": -0.03, "rev-vdW-DF2_prefactor_over_the_top_at_300_°C_per_s": "1.4e+13", "log10_rate_constant_per_s": {"rev-vdW-DF2": [5.9, 7.2, 8.2], "r²SCAN+rVV10": [5.5, 6.9, 7.9], "optB88-vdW": [5.6, 7.0, 7.9], "RPBE": [6.6, 7.8, 8.6], "range": [1.1, 0.9, 0.7], "range_without_RPBE": [0.4, 0.3, 0.3]}}}, "in_rev-vdW-DF2": {"apart": {"Zr(CH3)*": "Zr to 5 Al", "Zr(CH2)*": "Zr to 5 Al and 2 Zr; C to 2 Al", "H*": "H to 2 Al"}, "along_the_path": {"before": {"eV_against_the_top_on_the_structures_mesh": -0.82, "parting_C2–H4_Å": 1.12, "bonded": "Zr to 5 Al and 2 Zr; C to 1 Al"}, "top": {"eV_against_the_top_on_the_structures_mesh": 0.0, "parting_C2–H4_Å": 1.64, "bonded": "Zr to 5 Al and 1 Zr; C to 1 Al"}, "after": {"eV_against_the_top_on_the_structures_mesh": -0.41, "parting_C2–H4_Å": 2.98, "bonded": "Zr to 5 Al; C to 1 Al; H to 1 Al"}}, "at_the_top": {"bonds_to_the_slab_Å": {"Zr1–Al(s)": [2.71, 2.84, 2.88, 2.89, 2.9], "Zr1–Zr(s)": [3.8], "C2–Al(s)": [2.17]}, "own_bonds_Å": {"Zr1–C2": 2.13, "Zr1–H3": 2.27, "C2–H3": 1.14, "Zr1–H4": 1.93, "C2–H5": 1.09}, "bader_charge_e": -0.29, "bader_charges_e": {"Zr1": 1.0, "C2": -0.9, "H3": -0.05, "H4": -0.38, "H5": 0.04}, "work_function_eV": {"clean": 4.21, "with_it": 3.85}, "d_band_centre_of_the_bonded_atoms_when_clean_eV": 1.24, "largest_move_of_a_slab_atom_Å": 0.41, "wavenumbers_cm-1": "988i 106 149 167 188 282 475 531 616 691 797 1331 1472 2607 3067", "structure_Å": "Zr1 0.00 0.00 1.18; C2 1.97 0.53 1.79; H3 1.71 -0.13 2.68; H4 0.92 1.69 1.30; H5 2.74 1.24 2.10; Zr(s) -2.01 -1.84 -1.46; Al(s) 0.06 0.10 -1.52; Al(s) -2.57 0.66 0.06; Al(s) -0.54 2.59 0.14; Al(s) 0.59 -2.44 -0.26; Al(s) 2.58 -0.39 -0.08"}}, "run_times": ["a search for a fragment's poses with the learned potential PET-MAD (89 atoms): 196 s on 16 vCPUs (AMD EPYC).", "a search for a step's saddles with the learned potential PET-MAD (89 atoms): 958 s on 16 vCPUs (Intel Xeon).", "rev-vdW-DF2 search for a saddle and its ends in our DFT code, with the learned potential PET-MAD choosing the steps (89 atoms): 662 s on 16 vCPUs (AMD EPYC).", "rev-vdW-DF2 relaxation of a slab in our DFT code (84 atoms): 34 s on 16 vCPUs (Intel Xeon).", "rev-vdW-DF2 single point on a slab in our DFT code, with a search for lower electronic states, 3 runs (84 to 89 atoms): 63 to 866 s each on 16 vCPUs (AMD EPYC, Intel Xeon).", "r²SCAN+rVV10 single point on a slab in our DFT code, with a search for lower electronic states, 2 runs (84 to 89 atoms): 99 to 154 s each on 16 vCPUs (AMD EPYC, Intel Xeon).", "optB88-vdW single point on a slab in our DFT code, with a search for lower electronic states, 2 runs (84 to 89 atoms): 37 to 56 s each on 16 vCPUs (AMD EPYC).", "RPBE single point on a slab in our DFT code, with a search for lower electronic states, 2 runs (84 to 89 atoms): 31 to 108 s each on 16 vCPUs (AMD EPYC, Intel Xeon).", "searches for saddles and their ends with a learned potential, and not DFT (89 atoms): 15 s on one shared H100.", "rev-vdW-DF2 force constants of an adsorbate by finite differences in our DFT code (89 atoms): 306 s on 16 vCPUs (AMD EPYC)."]}